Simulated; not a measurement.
{"formula": "Fe3N", "space_group": "C222_1", "property": "surface energy and work function", "of": {"face": "(0 0 1)", "terminations": ["3 Fe, with N at 1.09 Å beneath it as cut", "N, with 3 Fe at 1.09 Å beneath it as cut"]}, "method": {"name": "r²SCAN on a slab", "program": "dft", "known_error": "In our r²SCAN tests on four faces of Fe and Ni, work functions were 0.25 to 1.0 eV too low, and Fe's mean surface energy matched measurement; other magnets' are untested."}, "notes": ["The slab was started in the crystal's magnetic order, and no other was tried at the face.", "The surface stress is rough: in our test on one face of a metal, it went from 0.8 to 1.9 N/m with the mesh and the thickness.", "The moments are sizes, for each element's outermost atoms, however deep those lie. Each is within a sphere whose radius is about 0.4 of its atom's shortest bond, so a change in that bond at the face changes the value by that alone.", "The cut breaks 46.8 Fe–Fe (2.54 to 2.83 Å) and 15.6 Fe–N (1.92 to 1.96 Å) bonds per nm², for the two new faces together.", "The slab's two sides differ, so its energy and stress are their means, and any pair of numbers is in the order of the terminations.", "The slab is bare and stoichiometric. A learned potential (PET-OMat) chose its cut and starting positions, from which r²SCAN relaxed it, with its middle held. A reconstruction may have been missed, and no other thickness was tried.", "The remaining notes are on the crystal's structure and ground state.", "r²SCAN can give a metal moments that are too large, or that the real one lacks, and can choose the wrong order."], "caution": "The crystal's structure or ground state is in some doubt; see the notes after the results.", "structure": {"cell": {"a": 4.788, "b": 8.028, "c": 4.36}, "sites": [["Fe", "4a", 0.1586, 0, 0], ["Fe", "8c", 0.1557, 0.347, 0.0137], ["N", "4b", 0, 0.8214, 0.25]], "relaxed_in": "r²SCAN", "starting_structure": "a measured one from the Crystallography Open Database", "slab": {"atoms": 48, "thickness_A": 13.1, "surface_cell": {"a": 4.79, "b": 8.03, "gamma": 90.0}}}, "values": {"mean_surface_energy_J_per_m2": 1.93, "work_function_eV": [4.63, 5.45], "mean_tensile_surface_stress_averaged_over_directions_N_per_m": 1.1, "outer_atoms_move_out_from_slab_middle_A": [{"Fe": {"least": -0.16, "greatest": -0.03}}, {"N": -0.18}], "moment_within_spheres_of_topmost_atoms_μB": [{"Fe": 2.75}, {"Fe": 2.52}], "their_moment_within_spheres_in_the_crystal_μB": [{"Fe": 2.55}, {"Fe": 2.55}]}, "ground_state": {"method": "r²SCAN", "program": "dft", "energy_above_hull_meV_per_atom": 76, "magnetic_order": "antiferromagnetic"}, "notes_on_the_results": {"notes": ["Another cut of this face gives 1.91 J/m².", "The remaining notes are on the crystal's structure and ground state.", "The crystal's relaxation began in space group P6_322 with 8 atoms in the primitive cell, and didn't keep that symmetry.", "Against the structure on which the magnetic orders were first compared, the lowest one's relaxation strains the crystal by up to 2.3% and shifts atoms by up to 0.10 Å."]}, "run_times": {"this_property": ["The learned potential PET-OMat, first guess at the structure, which DFT may not use (16 atoms): 11 s on 4 vCPUs (AMD EPYC).", "The learned potential PET-OMat, screening and relaxations of candidate slabs, 4 runs (at most 96 atoms): from 41 s (1 face) to 3.5 min (13 faces) on 16 vCPUs, summing to 5.9 min.", "r²SCAN relaxation in a fixed cell, 4 runs (spin-polarised, cell with vacuum): from 2.4 min (32 atoms, 72 k-points, 6 steps) to 6.7 min (48 atoms, 40 k-points, 9 steps) on 16 vCPUs (AMD EPYC), summing to 16 min.", "r²SCAN single point, 7 runs (spin-polarised): from 44 s (16 atoms, 1,404 k-points) to 4.7 min (48 atoms, 84 k-points, cell with vacuum) on 16 vCPUs (AMD EPYC), summing to 17 min.", "Together these used 10 vCPU-hours.", "These runs were for 4 cuts of its faces together."]}}